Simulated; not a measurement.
{"formula": "C4H10Cl4O2W", "space_group": "Cc", "property": "Bader charges", "method": {"name": "r²SCAN+rVV10, with Bader's analysis of the density", "program": "our DFT code", "known_error": "In our tests on over 100 crystals, our DFT code's and VASP's mean charges of an element differed by 0.01 e in the median, and by about 0.3 e at most, in perchlorates, where our DFT code's match a calculation with all the electrons."}, "notes": ["A Bader charge is not an oxidation state: in a salt it's usually smaller, and in an alloy it also counts how the atoms share the space.", "Our own script averages the atoms' charges, and gives any maximum of the density on a bond between two like atoms of a non-metal or metalloid to those atoms.", "The values leave out spin–orbit coupling.", "The remaining notes are on the crystal's structure and ground state.", "Without a U, the gap in r²SCAN+rVV10 of a compound with moments on an open d shell can be several times too narrow.", "The magnetic orders were compared without spin–orbit coupling, which is strong on W, and can change which is lowest.", "r²SCAN+rVV10 can choose the wrong magnetic order, or give one to a crystal that really has none."], "caution": "The crystal's structure or ground state is in some doubt; see the notes after the results.", "structure": {"cell": {"a": 8.067, "b": 11.187, "c": 11.489, "beta": 89.55}, "sites": [["W", "4a", -0.0001, 0.23, 0.0021], ["H", "4a", 0.0095, 0.3128, 0.4986], ["H", "4a", 0.082, 0.1132, 0.4011], ["H", "4a", 0.1065, 0.2068, 0.5925], ["H", "4a", 0.1088, 0.4664, 0.623], ["H", "4a", 0.1733, 0.2397, 0.33], ["H", "4a", 0.2133, 0.3588, 0.7135], ["H", "4a", 0.2841, 0.0184, 0.8463], ["H", "4a", 0.3262, 0.4791, 0.6472], ["H", "4a", 0.3888, 0.0932, 0.2615], ["H", "4a", 0.4983, 0.015, 0.3732], ["C", "4a", 0.1224, 0.2619, 0.5145], ["C", "4a", 0.1682, 0.1878, 0.4104], ["C", "4a", 0.2234, 0.4174, 0.6378], ["C", "4a", 0.3792, 0.9493, 0.8467], ["O", "4a", 0.2571, 0.3455, 0.5353], ["O", "4a", 0.332, 0.1395, 0.4322], ["Cl", "4a", 0.1513, 0.0743, 0.0816], ["Cl", "4a", 0.2378, 0.3386, 0.9584], ["Cl", "4a", 0.4497, 0.1731, 0.6797], ["Cl", "4a", 0.478, 0.3588, 0.3179]], "relaxed_in": "r²SCAN+rVV10", "starting_structure": "a measured one from the Crystallography Open Database"}, "values": {"mean_charges_e": {"W": 2.15, "H": 0.08, "C": 0.39, "O": -1.12, "Cl": -0.58}, "mean_basin_volumes_Å3": {"W": 12.7, "H": 6.2, "C": 8.4, "O": 10.7, "Cl": 31.8}}, "ground_state": {"method": "r²SCAN+rVV10", "program": "our DFT code", "energy_above_hull_meV_per_atom": 163, "magnetic_order": "ferromagnetic", "kind_of_order_is_decided_in_this_method": false}, "notes_on_the_results": {"notes": ["The remaining notes are on the crystal's structure and ground state.", "The magnetic order is undecided, since the lowest states are too close to rank with confidence."]}, "run_times": {"this_property": ["Our DFT code, r²SCAN+rVV10 single point with Bader charges (42 atoms, 108 k-points, spin-polarised): 2.2 min on 16 vCPUs (Intel Xeon)."]}}